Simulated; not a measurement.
{"formula": "C7H9N3O", "space_group": "P2_1/c", "property": "Bader charges", "method": {"name": "r²SCAN+rVV10, with Bader's analysis of the density", "program": "our DFT code", "known_error": "In our tests on over 100 crystals, our DFT code's and VASP's mean charges of an element differed by 0.01 e in the median, and by about 0.3 e at most, in perchlorates, where our DFT code's match a calculation with all the electrons."}, "notes": ["Sites are numbered by element in the order of the structure's list, and are given only where an element's atoms differ by 0.05 e or more.", "A Bader charge is not an oxidation state: in a salt it's usually smaller, and in an alloy it also counts how the atoms share the space.", "Our own script averages the atoms' charges, and gives any maximum of the density on a bond between two like atoms of a non-metal or metalloid to those atoms.", "The remaining notes are on the crystal's structure and ground state.", "In a crystal of molecules, the gap in r²SCAN+rVV10 was typically 35 to 45% narrower than by G₀W₀ in our tests."], "values": {"mean_charges_e": {"C": 0.31, "H": 0.24, "O": -1.29, "N": -1.01}, "charges_of_unlike_sites_e": {"C1": -0.04, "C2": -0.04, "C3": -0.04, "C4": -0.03, "C5": -0.04, "C6": 0.33, "C7": 2.03, "H1": 0.05, "H2": 0.05, "H3": 0.06, "H4": 0.07, "H5": 0.05, "H6": 0.44, "H7": 0.46, "H8": 0.5, "H9": 0.5, "N1": -0.8, "N2": -0.89, "N3": -1.35}, "mean_basin_volumes_Å3": {"C": 10.7, "H": 5.3, "O": 15.8, "N": 13.8}}, "structure": {"cell": {"a": 15.521, "b": 5.023, "c": 9.279, "beta": 88.91}, "sites": [["C", "4e", 0.0758, 0.0274, 0.3095], ["C", "4e", 0.1026, 0.6484, 0.9154], ["C", "4e", 0.1369, 0.1798, 0.2349], ["C", "4e", 0.1894, 0.6727, 0.9478], ["C", "4e", 0.2237, 0.1572, 0.2657], ["C", "4e", 0.2502, 0.5194, 0.8726], ["C", "4e", 0.4136, 0.7297, 0.5864], ["H", "4e", 0.0081, 0.0458, 0.2846], ["H", "4e", 0.0558, 0.7691, 0.9743], ["H", "4e", 0.1175, 0.1841, 0.6508], ["H", "4e", 0.2094, 0.6896, 0.5305], ["H", "4e", 0.2711, 0.2747, 0.2061], ["H", "4e", 0.3576, 0.5568, 0.4141], ["H", "4e", 0.3761, 0.49, 0.8129], ["H", "4e", 0.4175, 0.1377, 0.601], ["H", "4e", 0.4734, 0.5344, 0.2313], ["O", "4e", 0.4384, 0.5104, 0.6353], ["N", "4e", 0.339, 0.5325, 0.9022], ["N", "4e", 0.3663, 0.7327, 0.4654], ["N", "4e", 0.4294, 0.5376, 0.1512]], "relaxed_in": "r²SCAN+rVV10", "starting_structure": "a measured one from the Crystallography Open Database"}, "ground_state": {"method": "r²SCAN+rVV10", "program": "our DFT code", "energy_above_hull_meV_per_atom": 178, "magnetic_order": "none"}, "notes_on_the_results": {"notes": ["The remaining notes are on the crystal's structure and ground state.", "Its volume ends 7% smaller than in the measured structure from which it began. The calculation leaves out thermal and zero-point expansion."]}, "run_times": {"this_property": ["Our DFT code, r²SCAN+rVV10 single point with Bader charges (80 atoms, 60 k-points): 45 s on 16 vCPUs (Intel Xeon)."]}}